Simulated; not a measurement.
{"formula": "LiRhO2", "space_group": "Fd-3m", "property": "elastic stiffness", "method": {"name": "r²SCAN, from the stresses under strains of about 1% with the atoms relaxed, at 0 K", "program": "dft", "known_error": "In our tests of r²SCAN on semiconductors and insulators without moments, the bulk modulus was typically 6% from the measured one (167 crystals), and the shear modulus 4%, mostly too high (57)."}, "notes": ["The constants are the independent ones, in Voigt's notation.", "The first three moduli are a polycrystal's, as Hill's means of Reuss's and Voigt's bounds, and they give the sound speeds and the Debye temperature. The hydrostatic bulk modulus is a single crystal's, in the limit of zero pressure. The minimum conductivity is Cahill's estimate of what vibrations alone would carry in the same solid fully disordered, at high temperature, and isn't the crystal's.", "An elastically stable crystal can still have unstable vibrations.", "The remaining notes are on the crystal's structure and ground state.", "A real form can lie above another if it is made at high pressure or temperature. DFT can also misrank two forms, as r²SCAN puts rutile above anatase, and hcp Co above bcc.", "In our tests on compounds of Rh, Ir, Pd, Pt or Au with oxygen or a halogen, the gap in r²SCAN was typically 30 to 50% narrower than HSE06's, which may itself be too wide."], "structure": {"origin_choice": 2, "cell": {"a": 8.479}, "sites": [["Li", "16c", 0, 0, 0], ["Rh", "16d", 0.5, 0.5, 0.5], ["O", "32e", 0.2571, 0.2571, 0.2571]], "relaxed_in": "r²SCAN", "starting_structure": "a calculated one from the Materials Project"}, "values": {"bulk_modulus_GPa": 133, "shear_modulus_GPa": 51.2, "young_modulus_GPa": 136, "poisson_ratio": 0.33, "elastically_stable": true, "elastic_constants_GPa": {"C11": 175, "C12": 112, "C44": 70.4}, "density_g_per_cm3": 6.18, "hydrostatic_bulk_modulus_GPa": 133, "bulk_modulus_bounds_GPa": [133, 133], "shear_modulus_bounds_GPa": [47.4, 55.0], "universal_anisotropy_index": 0.8, "bulk_over_shear_modulus": 2.6, "young_moduli_along_x_y_z_GPa": [88.4, 88.4, 88.4], "linear_compressibilities_along_x_y_z_per_TPa": [2.51, 2.51, 2.51], "longitudinal_sound_speed_km_per_s": 5.71, "transverse_sound_speed_km_per_s": 2.88, "mean_sound_speed_km_per_s": 3.23, "debye_temperature_K": 453, "minimum_lattice_thermal_conductivity_W_per_m_K": 1.4}, "ground_state": {"method": "r²SCAN", "program": "dft", "energy_above_hull_meV_per_atom": 8, "magnetic_order": "none"}, "notes_on_the_results": {"notes": ["The remaining notes are on the crystal's structure and ground state.", "The crystal lies 8 meV per atom above another structure of this formula, a measured one (COD 1008161) in space group R-3m."]}, "run_times": {"this_property": ["r²SCAN relaxation in a fixed cell for the elastic constants, 2 runs (16 atoms, 5×5×5 k-mesh, 3 steps): 8 s each on 16 vCPUs (AMD EPYC).", "r²SCAN relaxation in a fixed cell for the elastic constants (16 atoms, 5×5×5 k-mesh, 1 step): 9 s on 4 vCPUs (AMD EPYC).", "Together these used 4.9 vCPU-minutes."]}}